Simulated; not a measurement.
{"formula": "KClO3", "space_group": "R3m", "property": "effective masses", "method": {"name": "r²SCAN without spin–orbit coupling or phonons, as the bare bands' conductivity masses, averaged over each edge's carriers at 300 K", "program": "The DFT code and BoltzTraP2 26.3.1", "known_error": "In our tests against HSE06 with spin–orbit coupling, r²SCAN's mean masses were 8% off for the electrons of 12 semiconductors and 13% off for the holes of nine, which were mostly too light."}, "notes": ["A carrier's mass is the harmonic mean over directions.", "The distance to the next band is the least at one k-point, among the states within 0.1 eV of the edge.", "Coordinates of k are in the reciprocal axes of the conventional cell.", "The remaining notes are on the crystal's structure and ground state.", "A real form can lie above another if it is made at high pressure or temperature. DFT can also misrank two forms, as r²SCAN puts rutile above anatase, and hcp Co above bcc.", "The gap in r²SCAN is typically 20 to 30% too narrow, by our tests."], "caution": "The crystal's structure or ground state is in some doubt; see the notes after the results.", "values": {"electron_mass_mₑ": 1.3, "electron_masses_by_direction_mₑ": {"in the ab plane": 1.4, "along c": 1.1}, "electron_density_of_states_mass_mₑ": 2.0, "effective_density_of_conduction_states_at_300_K_per_cm3": 7.3e+19, "conduction_bottom_at": "zone-boundary point k = (0, 0, 1.5)", "distance_to_the_next_conduction_band_eV": 0.0, "hole_mass_mₑ": 2.9, "hole_masses_by_direction_mₑ": {"in the ab plane": 4.5, "along c": 1.7}, "hole_density_of_states_mass_mₑ": 3.0, "effective_density_of_valence_states_at_300_K_per_cm3": 1.3e+20, "valence_top_at": "zone-boundary point k = (0, 0, 1.5)", "distance_to_the_next_valence_band_eV": 0.37}, "structure": {"cell": {"a": 5.74, "c": 8.521}, "sites": [["K", "3a", 0, 0, 0], ["Cl", "3a", 0, 0, 0.4857], ["O", "9b", 0.1392, 0.8608, 0.4189]], "relaxed_in": "r²SCAN", "starting_structure": "a calculated one from the Materials Project"}, "ground_state": {"method": "r²SCAN", "program": "dft", "energy_above_hull_meV_per_atom": 112, "magnetic_order": "none"}, "notes_on_the_results": {"notes": ["Two bands meet at the conduction bottom, to within 5 meV.", "The remaining notes are on the crystal's structure and ground state.", "Another structure of this formula, a measured one (COD 2106873) in space group P2_1/m, lies 7 meV per atom below the crystal."]}, "run_times": {"this_property": ["r²SCAN single point with band energies, 5 runs (5 atoms, 112 k-points): from 5 s (bands at 88 k-points) to 16 s (bands at 320 k-points) on 4 vCPUs (AMD EPYC), summing to 43 s.", "BoltzTraP2, band interpolation and Boltzmann transport (5 atoms, 4 bands, 301 irreducible k-points): 8 s on 4 vCPUs (AMD EPYC).", "Together these used 3.4 vCPU-minutes."]}}